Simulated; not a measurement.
{"formula": "Ba2AgMoO6", "space_group": "C2/m", "property": "surface energy and work function", "of": {"face": "(1 1 0)", "termination": "half a plane of Ag, with BaO2 at 1.22 Å beneath it as cut"}, "method": {"name": "r²SCAN on a slab", "program": "dft", "known_error": "In our r²SCAN tests on four faces of Fe and Ni, work functions were 0.25 to 1.0 eV too low, and Fe's mean surface energy matched measurement; other magnets' are untested."}, "notes": ["The slab was started in the crystal's magnetic order, and no other was tried at the face.", "The surface stress is rough: in our test on one face of a metal, it went from 0.8 to 1.9 N/m with the mesh and the thickness.", "The moments are sizes, for each element's outermost atoms, however deep those lie. Each is within a sphere whose radius is about 0.4 of its atom's shortest bond, so a change in that bond at the face changes the value by that alone.", "The cut leaves half of one plane on each side, and a face that ends in a whole plane can have very different values.", "The cut breaks 19.9 Ba–O (2.80 to 3.04 Å) and 9.9 Ag–O (2.11 to 2.35 Å) bonds per nm², for the two new faces together.", "The slab is bare and stoichiometric. A learned potential (PET-OMat) chose its cut and starting positions, from which r²SCAN relaxed it, with its middle held. A reconstruction may have been missed, and no other thickness was tried.", "The remaining notes are on the crystal's structure and ground state.", "r²SCAN can choose the wrong magnetic order, or give one to a crystal that really has none."], "caution": "Some of these results are doubtful; see the notes after them.", "values": {"surface_energy_J_per_m2": 0.68, "work_function_eV": 3.95, "tensile_surface_stress_averaged_over_directions_N_per_m": -0.3, "outer_atoms_move_out_from_slab_middle_A": {"Ag": -0.14}, "moment_within_spheres_of_topmost_atoms_μB": {"Ag": 0.0}, "their_moment_within_spheres_in_the_crystal_μB": {"Ag": 0.35}}, "structure": {"cell": {"a": 10.015, "b": 5.966, "c": 6.039, "beta": 126.84}, "sites": [["Ag", "2a", 0, 0, 0], ["Ba", "4i", 0.2503, 0, 0.7514], ["Mo", "2d", 0, 0.5, 0.5], ["O", "4i", 0.2613, 0, 0.2173], ["O", "8j", 0.0226, 0.2743, 0.3005]], "relaxed_in": "r²SCAN", "starting_structure": "a calculated one from the Alexandria database", "slab": {"atoms": 60, "thickness_A": 14.4, "surface_cell": {"a": 5.85, "b": 10.33, "gamma": 92.4}}}, "ground_state": {"method": "r²SCAN", "program": "dft", "energy_above_hull_meV_per_atom": 66, "magnetic_order": "antiferromagnetic"}, "notes_on_the_results": {"notes": ["Relaxed in a learned potential, the crystal itself gains a little by distorting, which may have lowered this surface energy by up to 0.03 J/m².", "The slab has a gap of 0.18 eV, at whose middle the Fermi level is taken.", "Another cut of this face gives 0.6 J/m², as the mean of its two sides.", "The remaining notes are on the crystal's structure and ground state.", "Against the structure on which the magnetic orders were first compared, the lowest one's relaxation strains the crystal by up to 1.7% and shifts atoms by up to 0.04 Å.", "Without a U, the gap in r²SCAN of a compound with moments on an open d shell can be several times too narrow."]}, "run_times": {"this_property": ["The learned potential PET-OMat, first guess at the structure, which DFT may not use (20 atoms): 8 s on 4 vCPUs (Intel Xeon).", "The learned potential PET-OMat, screening and relaxations of candidate slabs, 4 runs: from 1.8 min (at most 96 atoms, 1 face) to 8.5 min (at most 200 atoms, 2 faces) on 16 vCPUs, summing to 18 min.", "r²SCAN relaxation in a fixed cell, 6 runs (spin-polarised, cell with vacuum): from 3.1 min (60 atoms, 28 k-points, 8 steps) to 17 min (60 atoms, 28 k-points, 16 steps) on 16 vCPUs, summing to 53 min.", "r²SCAN single point, 10 runs (spin-polarised): from 43 s (20 atoms, 700 k-points) to 10 min (60 atoms, 60 k-points, cell with vacuum) on 16 vCPUs, summing to 60 min.", "r²SCAN single point with band energies, 6 runs (spin-polarised, cell with vacuum): from 3.5 min (40 atoms, 100 k-points, bands at 24 k-points) to 26 min (80 atoms, 60 k-points, bands at 22 k-points) on 16 vCPUs, summing to 70 min.", "Together these used 54 vCPU-hours.", "These runs were for 6 cuts of its faces together."]}}